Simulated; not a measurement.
{"formula": "PtVO4", "space_group": "I4_1md", "property": "lattice thermal conductivity", "of": {"temperature_K": 300}, "method": {"name": "the phonons' Boltzmann equation with three-phonon, four-phonon and isotope scattering but none by spins, and wave-like tunnelling between branches, on forces from r²SCAN", "program": "The DFT code, phono3py 4.13 and FourPhonon 1.3, with our own scripts for the force constants", "known_error": "In our test of r²SCAN near 300 K on 44 crystals that are bonded in three dimensions, it lay typically 13% above single crystals' measured values and 50% above polycrystals', and one in ten was off by a factor of 2. None of those was a metal or a magnet, or held hydrogen."}, "notes": ["The conductivity is a mean over directions, for the perfect lattice as it is at 0 K, whether or not that survives to this temperature.", "The force constants were fitted to the forces in 58 randomly displaced supercells, with Born charges found by perturbation theory with PBEsol+U, on the crystal as relaxed in that, with a U of 2.4 eV on V.", "The strongest bonds set the cubic forces' share, which says little of a loosely held atom.", "The carriers' medians are weighted by the heat that each mode carries, and that of the free path needn't be the product of the other two. These medians follow whichever modes still carry the heat, so more scattering can raise them.", "Branches are counted from the lowest at each wavevector.", "The phonons' mesh has 686 wavevectors, and a listed mode's share of the heat is that of all its equivalent wavevectors together. The modes nearest Γ also stand for the longer waves that the mesh misses, so their shares, and those of the lowest frequencies, depend on the mesh.", "Tunnelling between branches is in the conductivity, and is left out of the shares of the heat and of the medians.", "The crystal is taken as perfectly ordered, and any mixing of its elements on one kind of site, as in a solid solution, would usually lower the conductivity, and greatly if their masses differ widely.", "An element's sites are numbered in the order in which the structure lists them.", "The heat capacity and the diffusivity too are the vibrations' alone.", "Wavevectors q are in the reciprocal axes of the conventional cell.", "The values leave out spin–orbit coupling.", "The remaining notes are on the crystal's structure and ground state.", "r²SCAN can choose the wrong magnetic order, or give one to a crystal that really has none."], "caution": "The crystal's structure or ground state is in some doubt; see the notes after the results.", "values": {"conductivity_W_per_m_K": 23, "conductivity_by_axis_W_per_m_K": {"a": 19, "b": 19, "c": 30}, "isotopically_pure_conductivity_W_per_m_K": 23, "conductivity_in_100_nm_grains_W_per_m_K": 11, "conductivity_by_axis_within_one_100_nm_grain_W_per_m_K": {"a": 10, "b": 10, "c": 14}, "frequency_below_which_heat_is_carried_in_100_nm_grains_cm-1": {"50%": 111, "90%": 228}, "percent_of_heat_by_the_lowest_three_branches_in_100_nm_grains": 73, "lattice_thermal_diffusivity_mm2_per_s": 8.0, "isochoric_heat_capacity_MJ_per_m3_K": 2.86, "heat_carriers": {"median_free_path_nm": 82, "median_speed_km_per_s": 3.6, "median_lifetime_ps": 18, "percent_of_heat_capacity_that_carries_half_the_heat": 0.97}, "frequency_below_which_heat_is_carried_cm-1": {"50%": 79, "90%": 172}, "percent_of_heat_by_frequency_cm-1": {"0 to 25": 4, "25 to 50": 24, "50 to 75": 19, "75 to 100": 19, "100 to 125": 12, "125 to 150": 9, "150 to 175": 4, "175 to 200": 3, "200 to 225": 2, "225 to 250": 1, "over 250": 4}, "percent_of_heat_by_branch": {"1": 39, "2": 25, "3": 21, "4": 3, "5": 2, "6": 2, "7 to 36": 7}, "modes_that_carry_the_most_heat": [{"branch": 2, "at": "q = (1/7, 0, 0)", "equivalent_wavevectors": 4, "frequency_cm-1": 28, "speed_km_per_s": 3.7, "lifetime_ps": 260, "percent_of_heat": 5.6}, {"branch": 1, "at": "q = (1/7, 0, 1/7)", "equivalent_wavevectors": 8, "frequency_cm-1": 34, "speed_km_per_s": 3.6, "lifetime_ps": 140, "percent_of_heat": 5.2}, {"branch": 3, "at": "q = (0, 0, 1/7)", "equivalent_wavevectors": 2, "frequency_cm-1": 61, "speed_km_per_s": 7.6, "lifetime_ps": 82, "percent_of_heat": 4.0}, {"branch": 1, "at": "q = (1/7, 0, 0)", "equivalent_wavevectors": 4, "frequency_cm-1": 16, "speed_km_per_s": 2.1, "lifetime_ps": 540, "percent_of_heat": 3.9}, {"branch": 3, "at": "q = (1/7, 0, 1/7)", "equivalent_wavevectors": 8, "frequency_cm-1": 79, "speed_km_per_s": 7.0, "lifetime_ps": 21, "percent_of_heat": 2.8}, {"branch": 1, "at": "q = (0, 0, 1/7)", "equivalent_wavevectors": 2, "frequency_cm-1": 30, "speed_km_per_s": 3.9, "lifetime_ps": 210, "percent_of_heat": 2.6}, {"branch": 2, "at": "q = (0, 0, 1/7)", "equivalent_wavevectors": 2, "frequency_cm-1": 30, "speed_km_per_s": 3.9, "lifetime_ps": 210, "percent_of_heat": 2.6}, {"branch": 3, "at": "q = (1/7, 1/7, 1/7)", "equivalent_wavevectors": 8, "frequency_cm-1": 89, "speed_km_per_s": 6.6, "lifetime_ps": 23, "percent_of_heat": 2.4}], "heat_capacity_weighted_anharmonic_linewidth_percent_of_frequency": 1.1, "cubic_forces_at_classical_thermal_displacements_percent_of_harmonic": 12, "four_phonon_percent_of_heat_carrying_phonons_scattering": 4, "tunnelling_percent_of_conductivity": 2}, "structure": {"cell": {"a": 6.37, "c": 6.118}, "sites": [["Pt", "4a", 0, 0, 0], ["V", "4a", 0, 0, 0.4966], ["O", "8b", 0, 0.3026, 0.5043], ["O", "8b", 0, 0.3102, 0.9894]], "relaxed_in": "r²SCAN", "starting_structure": "a calculated one from the Open Quantum Materials Database"}, "ground_state": {"method": "r²SCAN", "program": "dft", "energy_above_hull_meV_per_atom": 37, "magnetic_order": "antiferromagnetic"}, "notes_on_the_results": {"notes": ["The forces are those of the antiferromagnetic state that was calculated, at 0 K. Its spins then have less symmetry than the crystal, so the fit averages the force constants over their domains, and misses the harmonic forces by 1.6%. Heat that the spins carry is left out, and so is their scattering of phonons. That scattering would lower the lattice's part, above all where the spins are disordered. In our test at 300 K, MnF₂, MnO and MnTe, and NiO and Fe₂O₃ with a U, came out at 0.7 to 1.4 times their measured conductivities, but Cr₂O₃ at 3.4 times.", "The conductivity would be 4% higher without four-phonon scattering, and 1% higher in the relaxation-time approximation.", "Our own correction for the longest sound waves, which phono3py's mesh samples poorly, gives 15% of the conductivity.", "The grains' walls are taken to scatter every phonon. The conductivity in grains includes 0.45 W/(m K) of tunnelling, which was calculated again with the walls' scattering added to the modes' widths. The values by axis within one grain include tunnelling.", "By the fitted force constants, the lowest optical mode at Γ is 142 cm⁻¹, moving the atoms mostly perpendicular to c, with 100% of its kinetic energy on O (57% on O1 and 43% on O2); and the lowest mode of the waves that double the cell, at the zone-boundary point q = (0, 0, 1), is 96 cm⁻¹, moving the atoms mostly perpendicular to c, with 60% of its kinetic energy on Pt, 29% on V and 11% on O. A mode can be low because its atoms are heavy, so these shares needn't show which atom is held most loosely.", "A separate calculation of its harmonic spectrum, by frozen waves, found no imaginary mode at its own wavevectors.", "The remaining notes are on the crystal's structure and ground state.", "Without a U, the gap in r²SCAN of a compound with moments on an open d shell can be several times too narrow."]}, "run_times": {"this_property": ["Drawing of randomly displaced supercells: 3 s on 4 vCPUs (Intel Xeon).", "r²SCAN single point, 62 runs (spin-polarised): from 24 s (72 atoms, 2×2×2 k-mesh) to 3.2 min (120 atoms, 18 k-points) on 16 vCPUs (AMD EPYC), summing to 58 min.", "PBEsol+U single point, 4 runs (24 atoms, spin-polarised): from 15 s (30 k-points, light settings) to 20 s (48 k-points) on 4 vCPUs (AMD EPYC), summing to 69 s.", "PBEsol+U single point, 2 runs (24 atoms, spin-polarised): 26 s (144 k-points) and 33 s (240 k-points) on 16 vCPUs (AMD EPYC).", "PBEsol+U search for the lowest filling of the orbitals, 2 runs (24 atoms, 16 k-points, spin-polarised, light settings): 16 to 26 s each on 4 vCPUs (AMD EPYC).", "PBEsol+U relaxation (24 atoms, 96 k-points, spin-polarised, 6 steps): 29 s on 16 vCPUs (AMD EPYC).", "PBEsol+U single point with band energies, 3 runs (24 atoms, 144 k-points, spin-polarised): from 26 s (bands at 15 k-points) to 58 s (bands at 146 k-points) on 16 vCPUs (AMD EPYC), summing to 1.9 min.", "PBEsol+U DFPT permittivity and Born charges with their ground state (24 atoms, 96 k-points, further k-points of its own for the field's response, spin-polarised): 2.6 min on 16 vCPUs (AMD EPYC).", "phono3py and FourPhonon, phonon Boltzmann transport with three-phonon scattering and randomly sampled four-phonon processes, after a fit of force constants to given forces (12 atoms, 686 three-phonon q-points): 3.7 min on 16 vCPUs (AMD EPYC).", "Together these used 18 vCPU-hours."]}}